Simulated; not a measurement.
{"material": "amorphous SiO₂/largely crystalline HfO₂ with an oxide layer of 75% Dy and 25% Ta", "family": "dipole layers between amorphous silica and largely crystalline hafnia", "design": {"dopant": "Dy", "codopant": "Ta", "share": 25}, "added_cations_1e14_per_cm2": {"Dy": 5.44, "Ta": 1.81}, "method": "Learned potentials made this structure. NEP89 quenched the two films, and PET-MAD relaxed them, and then, with every mass set to 25 u, melted the middle of the stack at 5000 K, held it at 3200 K for 4.5 ps, cooled it to 1400 K in 9 ps and then to 100 K, and relaxed it. r²SCAN in our DFT code at 500 eV (PAW, Γ point, dipole correction) then relaxed it for up to 12 steps, towards 0.12 eV/Å. Atoms tagged 0 stayed where the potentials put them, and those tagged 2 moved as one body. The undoped stacks' and crystalline oxides' values were calculated beforehand in our DFT code, with the same PAW files. A threshold shift is the vacuum step of a blank, which is the same stack with a layer of HfO₂, less this stack's. The learned potential is poor for open 4f shells, so it melted Y in place of Dy, and only the DFT relaxation tells the two apart. There Dy is trivalent, with its 4f electrons held in the core, so their levels are left out of the gap.", "check_against_measurements": "This method missed its check: for six elements, differences between mean shifts were 0.32 V off, where 0.25 was allowed and predicting no change gives 0.44. That supports a large change's direction, and not its size. The other quantities are unchecked. Measured with Dy alone, in other stacks: about −0.25 V from a 1 nm cap, of which an unknown share reached the interface (Van Elshocht et al., Journal of Vacuum Science and Technology B 27, 209, 2009).", "limits": "There is no silicon channel, gate metal or fixed charge, and the layer was put at the interface by hand. The potentials have no explicit long-range electrostatics. PET-MAD's energies favour large dipoles more than r²SCAN's do, so it probably exaggerates differences between layers. The slab's free faces can set its gap. The melt's height is fixed by an assumed volume for each oxide, which the added thickness mostly repeats.", "note": "This is one small glass. Its step scatters from glass to glass by 0.6 to 1.2 V, depending on the layer, so only the mean of many is a prediction. A state's shares are as our DFT code divides it among the atoms, and another division would give other shares.", "caution": "Some of these results are doubtful; see the notes after them.", "zero_of_the_shifts": "The blank only adds HfO₂ to HfO₂, which should shift nothing, yet its vacuum step lies 0.26 ± 0.05 V from that of the stack with no layer, for an unknown cause. So the zero of these shifts is unsure by about that much, and those from the blank were mostly more negative than the measured ones.", "threshold_shift_of_all_cells_V": {"mean": -0.302, "standard_error": 0.072, "cells": 127, "mean_from_the_stack_with_no_layer": -0.039}, "r2SCAN": {"vacuum_step_hafnia_less_silica_eV": -1.692, "slab_gap_eV": 3.821, "highest_filled_state_shares": {"O": 0.95, "Si": 0.03, "Hf": 0.0, "Dy": 0.02, "Ta": 0.0}, "lowest_empty_state_shares": {"O": 0.39, "Si": 0.0, "Hf": 0.6, "Dy": 0.0, "Ta": 0.0}, "threshold_shift_V": 0.148, "largest_force_left_eV_per_angstrom": 0.805, "dopants": {"Dy": {"effective_coordination_number": 5.67, "oxygen_bond_angstrom": 2.284, "share_of_its_oxygens_on_Si": 0.56, "share_of_its_oxygens_on_Hf": 0.56}, "Ta": {"effective_coordination_number": 4.86, "oxygen_bond_angstrom": 1.941, "share_of_its_oxygens_on_Si": 0.08, "share_of_its_oxygens_on_Hf": 0.67}}, "Si_O_Si_bridges": 40, "oxygens_on_one_Si": 16, "O_O_bonds": 0}, "structure_from_the_learned_potentials": {"cell_angstrom": [10.5, 10.5, 29.0], "elements": "O Si Si Si O O O Si O O O O O O O Si O O Si Si O O Si O O Si O O Si O Si O Si O Si O O O Si O O O O O Si Si O O O Si O O O O Si O O Si O O O O O Si O Si O Si Si Si O O O O O Hf O Hf O O Hf Hf Hf Hf Hf O O O Hf O O O O Hf O Hf O O O O O O O O O O O O O Hf O Hf Hf O Hf Hf O O O O Hf Hf O O O Hf O O Hf O Hf Hf Hf O O O Hf O O O O Hf O O O O O Dy O Ta Dy Dy O O O Dy O O O O O Ta Dy Dy O O", "tags": "1110101001101010110001001000111010000111111011110110101010000101001110101111211111112121212222212212122212221221222111112111222111222211221221211111111111111111111111", "positions_angstrom": [[2.226, 3.858, 13.042], [5.694, 9.695, 9.839], [1.212, 8.308, 12.054], [6.634, 8.382, 7.349], [5.965, 1.925, 12.906], [3.826, 2.789, 8.663], [2.966, 8.906, 15.339], [9.465, 2.589, 8.116], [0.504, 2.255, 7.652], [9.261, 6.675, 12.999], [0.662, 9.741, 12.519], [0.215, 10.23, 7.61], [5.106, 8.365, 10.543], [9.564, 5.928, 5.929], [6.398, 0.19, 10.912], [0.152, 10.073, 5.974], [9.6, 9.379, 14.873], [10.217, 3.655, 12.124], [8.408, 1.641, 5.68], [4.251, 2.934, 7.124], [5.741, 6.997, 7.35], [2.634, 8.546, 11.298], [5.97, 5.375, 7.271], [7.142, 5.053, 6.208], [7.953, 4.471, 10.953], [5.689, 0.572, 5.942], [8.088, 7.968, 6.805], [10.138, 7.206, 8.239], [3.525, 1.42, 9.594], [0.417, 7.7, 10.772], [5.405, 5.807, 12.454], [8.391, 1.663, 7.314], [6.52, 4.276, 10.222], [6.766, 9.087, 8.791], [2.854, 0.858, 5.987], [1.548, 0.157, 5.315], [4.211, 0.313, 5.272], [1.878, 1.135, 9.715], [9.92, 6.868, 9.848], [5.128, 4.753, 13.594], [6.714, 6.722, 12.512], [5.24, 7.56, 15.665], [10.226, 5.273, 10.023], [4.683, 4.481, 6.824], [8.148, 7.346, 12.11], [4.117, 8.397, 11.823], [7.941, 7.539, 16.212], [4.083, 1.741, 11.139], [3.076, 2.492, 6.062], [9.496, 4.01, 10.724], [8.439, 7.24, 10.488], [6.43, 4.784, 8.707], [7.993, 8.917, 12.629], [9.149, 4.119, 7.72], [6.422, 7.048, 16.608], [2.651, 0.53, 7.597], [1.408, 7.365, 13.394], [9.586, 7.378, 6.706], [9.504, 0.503, 5.281], [8.792, 3.213, 5.281], [6.974, 1.133, 5.091], [9.463, 2.664, 9.748], [6.045, 9.573, 6.436], [5.738, 1.601, 11.336], [5.433, 1.809, 6.978], [8.686, 4.574, 6.226], [4.698, 7.975, 20.268], [8.444, 9.898, 13.801], [0.684, 3.801, 13.427], [1.196, 0.878, 8.231], [4.496, 0.132, 9.221], [10.424, 8.464, 5.809], [8.442, 2.766, 20.292], [1.424, 6.784, 16.25], [1.345, 2.906, 20.097], [7.476, 2.06, 14.437], [10.12, 1.34, 22.094], [3.449, 4.053, 19.724], [4.924, 10.391, 19.933], [9.326, 5.432, 16.725], [5.18, 1.228, 18.467], [9.975, 4.025, 19.727], [10.224, 9.198, 19.837], [6.393, 8.897, 19.722], [6.62, 5.119, 23.482], [10.052, 8.238, 18.0], [4.872, 9.071, 23.847], [4.941, 2.511, 20.251], [4.872, 7.703, 22.376], [0.975, 0.441, 16.723], [3.116, 3.869, 21.897], [6.62, 6.587, 22.088], [10.124, 3.868, 21.9], [10.12, 5.118, 23.485], [3.118, 1.34, 22.091], [9.706, 3.606, 15.928], [4.867, 3.822, 23.847], [1.373, 9.068, 23.848], [4.536, 9.568, 12.809], [10.119, 6.588, 22.092], [5.632, 2.585, 15.446], [1.372, 3.821, 23.859], [1.369, 1.01, 23.909], [8.37, 1.014, 23.908], [4.19, 6.934, 12.622], [8.366, 6.266, 23.906], [6.627, 3.866, 21.899], [4.871, 1.012, 23.901], [3.673, 4.538, 15.689], [4.871, 2.453, 22.376], [6.628, 9.116, 21.893], [0.942, 1.384, 18.63], [1.369, 7.702, 22.374], [1.369, 6.264, 23.906], [8.371, 7.705, 22.374], [1.517, 6.971, 18.197], [6.421, 2.855, 18.044], [7.203, 10.279, 14.864], [4.738, 0.143, 16.741], [1.406, 7.986, 20.183], [10.12, 10.365, 23.48], [3.092, 9.481, 19.841], [8.133, 5.146, 19.391], [3.913, 3.069, 17.93], [3.122, 6.588, 22.092], [6.622, 10.368, 23.478], [10.122, 9.117, 21.893], [8.379, 8.152, 20.146], [6.665, 3.842, 19.796], [5.112, 5.062, 19.72], [1.369, 2.455, 22.383], [8.372, 2.457, 22.381], [3.119, 10.364, 23.478], [8.375, 3.822, 23.858], [9.702, 0.336, 18.794], [8.227, 3.798, 14.615], [3.119, 5.117, 23.483], [6.624, 1.339, 22.089], [2.94, 0.998, 14.955], [4.872, 6.265, 23.909], [8.374, 9.071, 23.85], [8.719, 6.653, 18.18], [3.119, 9.116, 21.892], [10.467, 5.898, 19.12], [8.848, 0.906, 13.361], [8.668, 1.735, 16.099], [5.358, 5.065, 11.013], [3.973, 2.907, 13.773], [10.369, 3.067, 17.953], [5.105, 3.912, 16.656], [8.616, 10.222, 16.931], [10.011, 6.938, 14.941], [6.316, 2.676, 10.284], [1.299, 0.027, 20.146], [0.373, 2.537, 14.458], [0.719, 0.42, 14.226], [6.878, 10.367, 18.354], [2.978, 0.76, 18.45], [2.673, 8.732, 17.996], [0.292, 4.898, 14.57], [6.273, 5.417, 16.748], [2.832, 10.326, 16.545], [5.138, 9.561, 14.766], [2.987, 6.603, 14.742], [6.608, 7.485, 18.211], [2.623, 5.487, 18.718]]}, "structure_after_r2SCAN": {"cell_angstrom": [10.5, 10.5, 29.0], "elements": "O Si Si Si O O O Si O O O O O O O Si O O Si Si O O Si O O Si O O Si O Si O Si O Si O O O Si O O O O O Si Si O O O Si O O O O Si O O Si O O O O O Si O Si O Si Si Si O O O O O Hf O Hf O O Hf Hf Hf Hf Hf O O O Hf O O O O Hf O Hf O O O O O O O O O O O O O Hf O Hf Hf O Hf Hf O O O O Hf Hf O O O Hf O O Hf O Hf Hf Hf O O O Hf O O O O Hf O O O O O Dy O Ta Dy Dy O O O Dy O O O O O Ta Dy Dy O O", "tags": "1110101001101010110001001000111010000111111011110110101010000101001110101111211111112121212222212212122212221221222111112111222111222211221221211111111111111111111111", "positions_angstrom": [[2.259, 4.069, 13.198], [5.688, 9.702, 9.829], [1.16, 8.214, 12.044], [6.634, 8.382, 7.349], [5.942, 1.987, 12.846], [3.826, 2.789, 8.663], [2.981, 8.62, 15.086], [9.465, 2.589, 8.116], [0.504, 2.255, 7.652], [9.249, 6.608, 12.948], [0.533, 9.609, 12.514], [0.215, 10.23, 7.61], [5.073, 8.385, 10.539], [9.564, 5.928, 5.929], [6.391, 0.198, 10.896], [0.152, 10.073, 5.974], [9.459, 9.163, 14.757], [10.324, 3.592, 11.992], [8.408, 1.641, 5.68], [4.251, 2.934, 7.124], [5.741, 6.997, 7.35], [2.592, 8.575, 11.34], [5.97, 5.375, 7.271], [7.142, 5.053, 6.208], [7.943, 4.424, 10.959], [5.689, 0.572, 5.942], [8.088, 7.968, 6.805], [10.138, 7.206, 8.239], [3.512, 1.412, 9.57], [0.414, 7.629, 10.728], [5.318, 5.759, 12.439], [8.391, 1.663, 7.314], [6.507, 4.262, 10.214], [6.766, 9.087, 8.791], [2.854, 0.858, 5.987], [1.548, 0.157, 5.315], [4.211, 0.313, 5.272], [1.867, 1.13, 9.713], [9.898, 6.816, 9.818], [4.837, 4.744, 13.559], [6.704, 6.543, 12.579], [5.11, 7.013, 15.633], [10.203, 5.224, 9.961], [4.683, 4.481, 6.824], [8.097, 7.201, 12.068], [4.088, 8.458, 11.82], [7.814, 7.231, 16.043], [4.052, 1.724, 11.122], [3.076, 2.492, 6.062], [9.482, 3.973, 10.675], [8.398, 7.136, 10.449], [6.43, 4.784, 8.707], [7.838, 8.774, 12.518], [9.149, 4.119, 7.72], [6.372, 6.581, 16.492], [2.651, 0.53, 7.597], [1.352, 7.178, 13.293], [9.586, 7.378, 6.706], [9.504, 0.503, 5.281], [8.792, 3.213, 5.281], [6.974, 1.133, 5.091], [9.424, 2.616, 9.734], [6.045, 9.573, 6.436], [5.706, 1.606, 11.297], [5.433, 1.809, 6.978], [8.686, 4.574, 6.226], [4.655, 7.526, 20.084], [8.327, 9.727, 13.691], [0.684, 3.766, 13.342], [1.196, 0.878, 8.231], [4.485, 0.125, 9.198], [10.424, 8.464, 5.809], [8.42, 2.33, 20.095], [1.452, 6.418, 16.073], [1.317, 2.475, 19.927], [7.369, 1.829, 14.422], [10.07, 0.946, 21.901], [3.341, 3.558, 19.491], [4.856, 9.957, 19.756], [9.326, 5.176, 16.623], [5.067, 0.748, 18.259], [9.946, 3.655, 19.545], [10.181, 8.808, 19.647], [6.331, 8.476, 19.54], [6.57, 4.725, 23.289], [10.019, 7.853, 17.807], [4.821, 8.677, 23.654], [4.906, 2.113, 20.095], [4.821, 7.309, 22.183], [0.864, -0.016, 16.578], [3.065, 3.474, 21.704], [6.569, 6.192, 21.895], [10.073, 3.474, 21.706], [10.069, 4.723, 23.292], [3.068, 0.945, 21.898], [9.686, 3.384, 15.785], [4.817, 3.427, 23.654], [1.322, 8.673, 23.655], [4.576, 9.604, 12.811], [10.069, 6.193, 21.899], [5.552, 2.364, 15.401], [1.322, 3.426, 23.666], [1.319, 0.616, 23.716], [8.319, 0.62, 23.715], [4.208, 6.995, 12.633], [8.316, 5.871, 23.713], [6.577, 3.472, 21.706], [4.821, 0.618, 23.708], [3.623, 4.145, 15.71], [4.82, 2.058, 22.182], [6.577, 8.722, 21.7], [0.893, 0.974, 18.437], [1.319, 7.308, 22.181], [1.318, 5.87, 23.713], [8.32, 7.31, 22.181], [1.459, 6.574, 18.002], [6.37, 2.299, 17.88], [7.104, 10.084, 14.782], [4.699, -0.248, 16.474], [1.352, 7.588, 20.008], [10.07, 9.97, 23.286], [3.019, 9.035, 19.624], [8.076, 4.699, 19.229], [3.732, 2.498, 17.792], [3.071, 6.194, 21.899], [6.572, 9.973, 23.285], [10.072, 8.722, 21.699], [8.336, 7.75, 19.961], [6.65, 3.334, 19.587], [5.081, 4.468, 18.891], [1.319, 2.061, 22.19], [8.322, 2.062, 22.188], [3.069, 9.97, 23.285], [8.325, 3.428, 23.665], [9.64, -0.023, 18.67], [8.15, 3.55, 14.564], [3.068, 4.722, 23.29], [6.573, 0.944, 21.896], [2.731, 0.846, 14.893], [4.821, 5.87, 23.716], [8.323, 8.676, 23.656], [8.641, 6.287, 18.093], [3.069, 8.722, 21.698], [10.372, 5.551, 19.031], [8.736, 0.731, 13.26], [8.751, 1.445, 15.954], [5.326, 5.043, 10.991], [3.918, 2.705, 13.838], [10.387, 2.73, 17.783], [5.036, 3.592, 16.749], [8.578, 9.932, 16.795], [10.002, 6.818, 14.911], [6.281, 2.665, 10.228], [1.254, -0.382, 19.952], [0.411, 2.432, 14.275], [0.516, 0.301, 14.209], [6.796, 9.904, 18.148], [2.916, 0.259, 18.248], [2.653, 8.259, 17.811], [0.136, 4.77, 14.474], [6.374, 4.958, 16.603], [2.783, 9.993, 16.267], [5.212, 8.954, 14.688], [2.883, 6.022, 14.415], [6.548, 7.021, 18.097], [2.445, 5.013, 18.62]]}, "notes_on_the_results": {"known_limit": "Where our DFT code holds a lanthanide's 4f shell in the core, it uses pslibrary's PAW files with an added f projector. That projector was set by agreement with VASP, so a repeat in VASP isn't wholly independent. "}, "run_times": ["melt and quench of 2 cells with the learned potential PET-MAD, 64 runs (166 atoms): 2,088 to 6,981 s each on 4 vCPUs (AMD EPYC, Intel Xeon).", "r²SCAN relaxation in our DFT code, 127 runs (166 atoms): 126 to 1,321 s each on 16 vCPUs (AMD EPYC, Intel Xeon).", "HSE06 single point in our DFT code, 4 runs (166 atoms): 553 to 970 s each on 16 vCPUs (AMD EPYC, Intel Xeon)."]}